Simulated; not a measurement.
{"material": "amorphous B₂O₃ on monolayer WS₂", "family": "amorphous insulators on monolayer channels", "design": {"channel": "WS2", "host": "B", "guest": null, "share": 0.4, "nitrogen": 0}, "what": "one periodic stack of amorphous B₂O₃ and monolayer WS₂, with two interfaces", "formula": "W12B58H8O91S24", "method": "A stack is periodic, with one perfect trigonal prismatic sheet of 12 formula units between the two faces of a film of the insulator. The film was melted and quenched alone by the learned potential PET-MAD, with every mass set to 25 u, and four hydrogens on each face, which extra anions balance (two H₂O in an oxide). Restraints kept it within 21 Å, the anions apart, and each hydrogen on an anion near its face. That potential, with D3's dispersion, laid the sheet on the film and set the stack's height. Then r²SCAN+rVV10 relaxed its atoms for up to about eight steps at Γ, and r²SCAN at one other k-point lined up the sheet and the film's middle by the potentials at their atoms. The insulator's edges are medians over 6 cells of the glass alone, which PET-MAD quenched and r²SCAN relaxed. They are from PBE0 with 1/ε∞ of exact exchange, in one snapshot of PET-MAD's zero-point and 300 K vibrations. The sheet is cut from the 2H crystal, as r²SCAN+rVV10 relaxes that. Its edges are the free sheet's in HSE06, each moved as spin–orbit coupling moves r²SCAN's. The code is our DFT code, but for the crystal, the spin–orbit shifts and the glass's ε∞, which are VASP's. VASP is version 6.6.1, in our patched build r9 for the channel, and its unpatched build for the permittivity. Stacks and cells of the glass are tested by their structures, with limits of our own, and those that fail are left out of the means. A stack fails if its film flew apart in the melt, if its film is polarised, if it holds a molecule of N₂, or if it partly crystallised. A cell of the glass fails for either of the last two reasons, and also counts as partly crystallised if neighbouring cations' bond-order vectors q₆ overlap by over 0.5 on average. One with a bond between two anions is also run in r²SCAN on 2×2×2 k-points, and fails unless it has a gap of at least 0.5 eV there. Any that fail several tests are counted under only one. The method's own check against measurements was made without these tests. A film counts as polarised if its ions' formal charges, such as −2 for O, add up to a dipole of over 15 e Å, or if its potential varies by over 1 eV with depth. That potential is r²SCAN's at the atoms, less the bulk glass's, averaged over each of six layers 3 Å deep, and without the part that the two surfaces share in the median of this design's films. In 2 of the 6 cells of the glass that count, the relaxation stopped with a force of over 0.1 eV/Å left. The largest is 0.24 eV/Å. In 1 of the 6 cells of the glass that count, the conduction edge passes over a different number of empty levels in the snapshot than at rest, so its shift with the vibrations is partly a change of level.", "check_against_measurements": {"summary": "This method failed its check, against 20 barriers for holes by photoemission on MoS₂ and WS₂ of one or more layers. A change of insulator was 1.31 eV off (root mean square), where 0.5 was allowed and predicting no change gives 1.28. The values were 1.0 eV off, and the worst, one each of TiO₂ and ZnO, 2.5 eV. Three changes of channel on silica were 0.95 eV off, against 0.57. Six conduction edges by internal photoemission were from 0.4 eV too low to 1.4 eV too high. These figures are from before hydrogen was tethered to the anions in the melt. The channel's gap, which the barrier for electrons subtracts, is unchecked, as are the density, the permittivity and the bonds.", "properties": {}}, "caveats": ["A stack has a gap if r²SCAN gives it over 0.3 eV at its one k-point. The others are averaged in, and the mean is unsound if they are the majority.", "By our own rule, a cell is partly crystallised if its cations' strongest Bragg peak is over half a perfect crystal's. Glassy ones have 0.15 to 0.4 of it, and some lie between.", "The hybrid's gaps of these glasses can miss those of real films by about 2 eV either way. Silica's is 9.9 eV against a measured 8.9 (Afanas'ev and Stesmans, 2000).", "The quick quench leaves defects in some films, such as molecules of water, or silicon with under four anions."], "caution": "Some of these results are doubtful; see the notes after them.", "this_stack": {"electron_barrier_ev": 3.69, "hole_barrier_ev": 4.604, "r2scan_gap_at_one_k_point_ev": 2.494}, "mean_of_all_stacks": {"electron_barrier_ev": 3.292, "hole_barrier_ev": 5.002, "percent_with_a_gap": 100.0}, "stacks_in_the_mean": "9 of 16", "partly_crystallised": false, "strongest_bragg_peak_of_the_cations": 0.151, "closest_pair_across_without_hydrogen": {"atoms": "S–B", "angstrom": 3.18}, "hydrogens_on_no_anion": 0, "oxygens_with_two_or_more_hydrogens": 2, "quench_ps": 15.0, "structure_from_learned_potential": {"lattice_angstrom": [[10.97, 0.0, 0.0], [-5.485, 9.5, 0.0], [0.0, 0.0, 28.533]], "sites_fractional": [["W", 0.1513, 0.663, 0.0558], ["S", 0.8183, 0.33, 0.0001], ["S", 0.817, 0.3279, 0.1096], ["W", 0.3175, 0.9962, 0.055], ["S", 0.9849, 0.6634, 0.0009], ["S", 0.9842, 0.6633, 0.1105], ["W", 0.1509, 0.1632, 0.0549], ["S", 0.8177, 0.829, 0.0011], ["S", 0.8177, 0.8306, 0.1103], ["W", 0.3168, 0.495, 0.0556], ["S", 0.984, 0.1627, 0.0], ["S", 0.9842, 0.1625, 0.1099], ["W", 0.4835, 0.8293, 0.055], ["S", 0.1516, 0.4968, 0.0007], ["S", 0.1508, 0.4956, 0.1104], ["W", 0.4841, 0.3286, 0.0549], ["S", 0.15, 0.9957, 0.0005], ["S", 0.1518, 0.9979, 0.1097], ["W", 0.6516, 0.6627, 0.0555], ["S", 0.3179, 0.33, 0.0002], ["S", 0.3178, 0.3289, 0.1099], ["W", 0.8179, 0.9963, 0.0551], ["S", 0.4835, 0.6614, 0.0011], ["S", 0.4847, 0.6631, 0.1096], ["W", 0.6509, 0.1626, 0.0545], ["S", 0.3167, 0.8289, 0.0007], ["S", 0.3187, 0.8311, 0.1103], ["W", 0.8182, 0.4958, 0.0553], ["S", 0.4841, 0.162, 0.9999], ["S", 0.4848, 0.1624, 0.1095], ["W", 0.9847, 0.83, 0.0557], ["S", 0.652, 0.4966, 0.0006], ["S", 0.6511, 0.4956, 0.11], ["W", 0.9845, 0.3291, 0.0551], ["S", 0.6507, 0.9952, 0.0], ["S", 0.6506, 0.9961, 0.1091], ["O", 0.3321, 0.4002, 0.5005], ["O", 0.3858, 0.3659, 0.5766], ["O", 0.006, 0.5755, 0.8], ["O", 0.4955, 0.2257, 0.8776], ["O", 0.9272, 0.8569, 0.2719], ["B", 0.285, 0.1363, 0.4321], ["O", 0.9241, 0.391, 0.8546], ["B", 0.7541, 0.8406, 0.8972], ["O", 0.9557, 0.5105, 0.6041], ["O", 0.6001, 0.3455, 0.7278], ["B", 0.3881, 0.6368, 0.2384], ["B", 0.4333, 0.6261, 0.7315], ["B", 0.6181, 0.8823, 0.7167], ["O", 0.3642, 0.5127, 0.2176], ["O", 0.3246, 0.2823, 0.226], ["O", 0.6681, 0.6081, 0.5278], ["B", 0.9792, 0.6377, 0.5893], ["O", 0.1965, 0.6184, 0.4133], ["B", 0.8805, 0.2588, 0.8717], ["O", 0.8585, 0.0681, 0.65], ["O", 0.5717, 0.1785, 0.5617], ["O", 0.7988, 0.4131, 0.2152], ["O", 0.5918, 0.4598, 0.3532], ["O", 0.8142, 0.7769, 0.4712], ["O", 0.0389, 0.0376, 0.8553], ["O", 0.1884, 0.9775, 0.6786], ["O", 0.2895, 0.8119, 0.3004], ["O", 0.9572, 0.9383, 0.6841], ["B", 0.3904, 0.4383, 0.6155], ["B", 0.8538, 0.7181, 0.2846], ["O", 0.0131, 0.9687, 0.3461], ["B", 0.6476, 0.1234, 0.7474], ["B", 0.085, 0.2334, 0.2895], ["O", 0.7182, 0.5324, 0.6764], ["O", 0.82, 0.2351, 0.3345], ["O", 0.8339, 0.9814, 0.8986], ["B", 0.9801, 0.4445, 0.8118], ["O", 0.318, 0.5473, 0.7051], ["O", 0.6347, 0.1952, 0.2843], ["B", 0.4464, 0.2935, 0.2413], ["B", 0.8458, 0.958, 0.6768], ["O", 0.7364, 0.6257, 0.4066], ["B", 0.8225, 0.4902, 0.2553], ["O", 0.61, 0.7829, 0.9056], ["B", 0.3247, 0.1234, 0.346], ["O", 0.5079, 0.4906, 0.6433], ["O", 0.1656, 0.931, 0.539], ["O", 0.8013, 0.7503, 0.8878], ["O", 0.9296, 0.303, 0.633], ["O", 0.8526, 0.6263, 0.2524], ["O", 0.0492, 0.101, 0.2762], ["B", 0.5078, 0.0499, 0.5821], ["B", 0.994, 0.9759, 0.2991], ["O", 0.7213, 0.8631, 0.697], ["B", 0.674, 0.4877, 0.7209], ["O", 0.1257, 0.5214, 0.6596], ["O", 0.1831, 0.0248, 0.7952], ["B", 0.2254, 0.8959, 0.7045], ["B", 0.3046, 0.3767, 0.4535], ["B", 0.3109, 0.3107, 0.5368], ["B", 0.6869, 0.7037, 0.4943], ["O", 0.2959, 0.0246, 0.3121], ["O", 0.4819, 0.1992, 0.2244], ["O", 0.1498, 0.8995, 0.2097], ["O", 0.4969, 0.7701, 0.7308], ["B", 0.0303, 0.865, 0.3673], ["B", 0.7078, 0.5878, 0.3609], ["B", 0.9458, 0.649, 0.8168], ["B", 0.0691, 0.9587, 0.6576], ["B", 0.6031, 0.5917, 0.7822], ["O", 0.0128, 0.3724, 0.7793], ["O", 0.7485, 0.1794, 0.8892], ["O", 0.5782, 0.7237, 0.4821], ["B", 0.1193, 0.5352, 0.3766], ["O", 0.9743, 0.8178, 0.4102], ["B", 0.2453, 0.5123, 0.6643], ["B", 0.8426, 0.7435, 0.4285], ["B", 0.2784, 0.5876, 0.4412], ["O", 0.8243, 0.429, 0.2968], ["O", 0.5084, 0.9422, 0.5577], ["B", 0.7521, 0.6549, 0.8517], ["B", 0.3848, 0.8903, 0.6447], ["O", 0.64, 0.0153, 0.7224], ["O", 0.6091, 0.088, 0.2096], ["B", 0.9534, 0.0783, 0.875], ["B", 0.4547, 0.8114, 0.5777], ["O", 0.1669, 0.8423, 0.747], ["O", 0.3411, 0.6325, 0.2827], ["O", 0.4051, 0.789, 0.6231], ["B", 0.1676, 0.0902, 0.8339], ["O", 0.3411, 0.6682, 0.4795], ["O", 0.4233, 0.8497, 0.8958], ["O", 0.2922, 0.4742, 0.4278], ["O", 0.0074, 0.7905, 0.8098], ["O", 0.7893, 0.0081, 0.2101], ["B", 0.4191, 0.2396, 0.8425], ["B", 0.9584, 0.3041, 0.3496], ["B", 0.4574, 0.6959, 0.505], ["O", 0.4817, 0.2953, 0.8003], ["B", 0.613, 0.4573, 0.6441], ["B", 0.7505, 0.5567, 0.5444], ["O", 0.2918, 0.2632, 0.4301], ["O", 0.0981, 0.7626, 0.5988], ["B", 0.118, 0.8855, 0.7832], ["O", 0.9752, 0.2112, 0.8703], ["B", 0.579, 0.1669, 0.2405], ["O", 0.8784, 0.6478, 0.5632], ["O", 0.2209, 0.1695, 0.5349], ["O", 0.6127, 0.3524, 0.6192], ["B", 0.9157, 0.2806, 0.7486], ["O", 0.5339, 0.3984, 0.2727], ["O", 0.9578, 0.2375, 0.7105], ["O", 0.8214, 0.5844, 0.841], ["O", 0.6969, 0.4148, 0.5415], ["O", 0.0639, 0.9592, 0.6095], ["B", 0.5035, 0.3744, 0.3197], ["B", 0.2283, 0.8813, 0.3199], ["O", 0.0026, 0.4052, 0.3835], ["O", 0.3155, 0.8574, 0.6862], ["B", 0.538, 0.2572, 0.765], ["O", 0.6354, 0.6364, 0.8278], ["B", 0.2619, 0.6771, 0.3057], ["O", 0.2565, 0.9653, 0.8993], ["O", 0.0468, 0.2634, 0.3314], ["O", 0.4622, 0.7602, 0.215], ["O", 0.7885, 0.6822, 0.327], ["O", 0.2787, 0.4544, 0.627], ["B", 0.5186, 0.824, 0.9007], ["B", 0.0084, 0.4476, 0.6326], ["B", 0.2145, 0.054, 0.5148], ["B", 0.1092, 0.8877, 0.5822], ["O", 0.2991, 0.0784, 0.3913], ["O", 0.2825, 0.2072, 0.8507], ["O", 0.1641, 0.3443, 0.2598], ["O", 0.4774, 0.5624, 0.7632], ["O", 0.3791, 0.2603, 0.3329], ["B", 0.2823, 0.3796, 0.2349], ["B", 0.7002, 0.0437, 0.211], ["B", 0.9148, 0.2038, 0.6645], ["O", 0.4521, 0.7048, 0.553], ["O", 0.44, 0.0221, 0.6248], ["B", 0.6258, 0.3151, 0.5748], ["O", 0.7024, 0.5812, 0.7565], ["O", 0.7767, 0.2365, 0.7589], ["O", 0.2594, 0.0537, 0.4704], ["O", 0.1071, 0.8127, 0.3457], ["O", 0.5319, 0.1289, 0.7626], ["B", 0.7605, 0.2865, 0.3051], ["O", 0.1524, 0.5794, 0.3316], ["H", 0.2096, 0.9983, 0.2161], ["H", 0.8014, 0.464, 0.1874], ["H", 0.4933, 0.7465, 0.1848], ["H", 0.0588, 0.8788, 0.2215], ["H", 0.3071, 0.9133, 0.8971], ["H", 0.167, 0.9025, 0.9133], ["H", 0.4314, 0.1663, 0.9019], ["H", 0.6884, 0.2198, 0.8844]]}, "structure_after_r2scan": {"lattice_angstrom": [[10.97, 0.0, 0.0], [-5.485, 9.5, 0.0], [0.0, 0.0, 28.533]], "sites_fractional": [["W", 0.1247, 0.6476, 0.0482], ["S", 0.7916, 0.3148, 0.9931], ["S", 0.7915, 0.3139, 0.1031], ["W", 0.2909, 0.9807, 0.0481], ["S", 0.9583, 0.6479, 0.9932], ["S", 0.9581, 0.6473, 0.1034], ["W", 0.1247, 0.1478, 0.0481], ["S", 0.7924, 0.8149, 0.9934], ["S", 0.7912, 0.8144, 0.1033], ["W", 0.2909, 0.4806, 0.0477], ["S", 0.9582, 0.1479, 0.9932], ["S", 0.9585, 0.148, 0.1033], ["W", 0.4578, 0.8149, 0.0477], ["S", 0.1242, 0.4811, 0.9929], ["S", 0.125, 0.4808, 0.1031], ["W", 0.4575, 0.3141, 0.0478], ["S", 0.124, 0.9806, 0.9932], ["S", 0.125, 0.9815, 0.1034], ["W", 0.6252, 0.6483, 0.0478], ["S", 0.2908, 0.3139, 0.9927], ["S", 0.2914, 0.3148, 0.1027], ["W", 0.7919, 0.9814, 0.0483], ["S", 0.4579, 0.6479, 0.9928], ["S", 0.4581, 0.6477, 0.1022], ["W", 0.6249, 0.1478, 0.048], ["S", 0.2906, 0.814, 0.9931], ["S", 0.2915, 0.8146, 0.1032], ["W", 0.7917, 0.481, 0.0481], ["S", 0.4577, 0.1471, 0.9931], ["S", 0.4579, 0.1478, 0.1029], ["W", 0.9582, 0.8143, 0.0485], ["S", 0.6252, 0.4813, 0.9929], ["S", 0.6241, 0.4811, 0.1026], ["W", 0.9582, 0.3144, 0.0481], ["S", 0.6257, 0.9815, 0.993], ["S", 0.6247, 0.981, 0.103], ["O", 0.3405, 0.3752, 0.5011], ["O", 0.2987, 0.3805, 0.58], ["O", 0.0907, 0.626, 0.8191], ["O", 0.5513, 0.2533, 0.8802], ["O", 0.9085, 0.8707, 0.2673], ["B", 0.2594, 0.1063, 0.4382], ["O", 0.9685, 0.4201, 0.8649], ["B", 0.781, 0.8545, 0.8832], ["O", 0.9543, 0.5099, 0.6207], ["O", 0.5948, 0.3052, 0.7257], ["B", 0.3692, 0.6342, 0.2318], ["B", 0.4598, 0.6567, 0.7349], ["B", 0.6662, 0.9007, 0.7385], ["O", 0.3213, 0.508, 0.2084], ["O", 0.272, 0.2742, 0.2164], ["O", 0.6807, 0.5889, 0.5355], ["B", 0.9893, 0.6368, 0.602], ["O", 0.1871, 0.5987, 0.4209], ["B", 0.916, 0.279, 0.874], ["O", 0.8931, 0.0824, 0.6696], ["O", 0.5852, 0.169, 0.5538], ["O", 0.7066, 0.4145, 0.2056], ["O", 0.5993, 0.4617, 0.3386], ["O", 0.8099, 0.729, 0.4711], ["O", 0.0884, 0.0693, 0.8578], ["O", 0.2256, 0.9879, 0.6821], ["O", 0.2862, 0.8047, 0.3008], ["O", 0.9957, 0.9491, 0.6973], ["B", 0.3282, 0.4201, 0.6252], ["B", 0.8325, 0.731, 0.2781], ["O", 0.0132, 0.9666, 0.3421], ["B", 0.7076, 0.146, 0.7694], ["B", 0.053, 0.2391, 0.2856], ["O", 0.6622, 0.4552, 0.6609], ["O", 0.7901, 0.2735, 0.3319], ["O", 0.8617, 0.994, 0.8898], ["B", 0.0421, 0.4858, 0.8256], ["O", 0.3286, 0.6017, 0.7171], ["O", 0.6021, 0.2265, 0.2816], ["B", 0.3752, 0.2686, 0.2404], ["B", 0.8835, 0.9698, 0.6939], ["O", 0.7243, 0.6104, 0.4], ["B", 0.7738, 0.5017, 0.2424], ["O", 0.6359, 0.7941, 0.8897], ["B", 0.3216, 0.1058, 0.3548], ["O", 0.4393, 0.426, 0.6487], ["O", 0.1842, 0.9255, 0.5501], ["O", 0.8308, 0.7686, 0.8707], ["O", 0.9268, 0.3076, 0.6554], ["O", 0.8019, 0.6375, 0.2423], ["O", 0.0435, 0.1132, 0.2772], ["B", 0.5207, 0.0425, 0.5759], ["B", 0.9866, 0.9832, 0.2966], ["O", 0.7592, 0.8734, 0.7146], ["B", 0.6566, 0.439, 0.7086], ["O", 0.1064, 0.5334, 0.6846], ["O", 0.2442, 0.0664, 0.8], ["B", 0.2796, 0.9216, 0.7086], ["B", 0.2868, 0.3457, 0.4565], ["B", 0.2972, 0.3041, 0.5429], ["B", 0.688, 0.6653, 0.4969], ["O", 0.2987, 0.0178, 0.318], ["O", 0.4154, 0.1736, 0.2268], ["O", 0.1493, 0.8782, 0.2259], ["O", 0.5318, 0.7986, 0.7452], ["B", 0.0186, 0.8559, 0.3627], ["B", 0.7043, 0.5874, 0.353], ["B", 0.0113, 0.6886, 0.8187], ["B", 0.0983, 0.9645, 0.6669], ["B", 0.6437, 0.6004, 0.762], ["O", 0.0697, 0.4162, 0.7906], ["O", 0.7782, 0.1918, 0.8834], ["O", 0.5746, 0.6767, 0.4836], ["B", 0.1196, 0.5325, 0.3801], ["O", 0.9588, 0.8099, 0.4056], ["B", 0.2312, 0.5318, 0.6839], ["B", 0.832, 0.7192, 0.4246], ["B", 0.2702, 0.5635, 0.4461], ["O", 0.8149, 0.4487, 0.2789], ["O", 0.5117, 0.9287, 0.5528], ["B", 0.7959, 0.6827, 0.8323], ["B", 0.4187, 0.9007, 0.6439], ["O", 0.7188, 0.0336, 0.7559], ["O", 0.5727, 0.0952, 0.2117], ["B", 0.9904, 0.0991, 0.8735], ["B", 0.4674, 0.8039, 0.5764], ["O", 0.2443, 0.8873, 0.754], ["O", 0.3416, 0.6306, 0.2785], ["O", 0.4272, 0.7919, 0.6228], ["B", 0.2213, 0.124, 0.8398], ["O", 0.3438, 0.6436, 0.4835], ["O", 0.454, 0.8701, 0.8892], ["O", 0.2708, 0.4435, 0.4321], ["O", 0.0707, 0.83, 0.8121], ["O", 0.8019, 0.0926, 0.2143], ["B", 0.4687, 0.267, 0.8473], ["B", 0.9281, 0.3223, 0.3449], ["B", 0.462, 0.6683, 0.5071], ["O", 0.5221, 0.3143, 0.8032], ["B", 0.5421, 0.3988, 0.6344], ["B", 0.7731, 0.5507, 0.5532], ["O", 0.2456, 0.2223, 0.434], ["O", 0.1113, 0.7591, 0.611], ["B", 0.1863, 0.9278, 0.7884], ["O", 0.0115, 0.2324, 0.8721], ["B", 0.5331, 0.1713, 0.2408], ["O", 0.8968, 0.6499, 0.5724], ["O", 0.2443, 0.1631, 0.5483], ["O", 0.5254, 0.3192, 0.5959], ["B", 0.9688, 0.3153, 0.7635], ["O", 0.443, 0.3648, 0.2755], ["O", 0.0047, 0.2577, 0.7276], ["O", 0.8682, 0.6131, 0.8248], ["O", 0.7365, 0.412, 0.5518], ["O", 0.0754, 0.9539, 0.6194], ["B", 0.4788, 0.3549, 0.3206], ["B", 0.2222, 0.8723, 0.3197], ["O", 0.9863, 0.418, 0.3805], ["O", 0.367, 0.8826, 0.6879], ["B", 0.5681, 0.2559, 0.7709], ["O", 0.6913, 0.6722, 0.8036], ["B", 0.2695, 0.6738, 0.3062], ["O", 0.2792, 0.9761, 0.8943], ["O", 0.9965, 0.2619, 0.3246], ["O", 0.4492, 0.7582, 0.2093], ["O", 0.7909, 0.6949, 0.3236], ["O", 0.2414, 0.4572, 0.647], ["B", 0.5471, 0.8401, 0.8897], ["B", 0.9998, 0.4523, 0.6537], ["B", 0.2262, 0.0469, 0.5251], ["B", 0.1245, 0.8834, 0.5929], ["O", 0.2761, 0.0471, 0.3983], ["O", 0.335, 0.2391, 0.8586], ["O", 0.1275, 0.3502, 0.2553], ["O", 0.5167, 0.5739, 0.7442], ["O", 0.3947, 0.2477, 0.3498], ["B", 0.238, 0.377, 0.2273], ["B", 0.6896, 0.0903, 0.2132], ["B", 0.9422, 0.2169, 0.6842], ["O", 0.4685, 0.6953, 0.5545], ["O", 0.469, 0.0273, 0.6208], ["B", 0.6169, 0.3003, 0.5681], ["O", 0.7184, 0.5516, 0.7384], ["O", 0.8297, 0.2743, 0.7733], ["O", 0.2508, 0.0384, 0.4789], ["O", 0.0943, 0.801, 0.3419], ["O", 0.5845, 0.1416, 0.7801], ["B", 0.7374, 0.3155, 0.297], ["O", 0.1829, 0.5799, 0.3383], ["H", 0.2359, 0.963, 0.2182], ["H", 0.6867, 0.4595, 0.1799], ["H", 0.4624, 0.7423, 0.1768], ["H", 0.0761, 0.8998, 0.2188], ["H", 0.3357, 0.9303, 0.8908], ["H", 0.1852, 0.9017, 0.901], ["H", 0.4962, 0.2046, 0.9076], ["H", 0.7187, 0.2339, 0.8806]]}, "definitions": "The barrier for holes is the channel's valence edge less the insulator's, and that for electrons is the insulator's conduction edge less the channel's. By our own rule, the glass's valence edge passes over one filled level for every 20 anions, which in oxides usually puts it 0.2 to 0.7 eV under the highest, and with nitrogen can put it further. Its conduction edge passes over up to as many empty levels that are spread over fewer than ten atoms.", "notes_on_the_results": {"caveats": ["The barriers rest on the dipoles of the film's faces, which the potential and the assumed amount of hydrogen set, and the standard errors leave that out. The potential feels no long-range field, and nothing keeps a film unpolarised. So a stack's barriers are for the film's middle, between faces whose own can differ by up to 1 eV in the stacks that count. An insulator that is grown on a sheet may meet it quite differently, and its screening of the sheet's gap isn't included."]}, "run_times": ["r²SCAN and HSE06 on the channel in our DFT code, 2 runs (3 to 12 atoms): 22 to 28 s each on 16 vCPUs (AMD EPYC, Intel Xeon).", "melt, quench and vibrations of the glass with PET-MAD, 6 runs (130 atoms): 1,594 to 1,760 s each on 4 vCPUs (Intel Xeon).", "r²SCAN relaxation of the glass in our DFT code, 6 runs (130 atoms): 505 to 1,236 s each on 16 vCPUs (AMD EPYC, Intel Xeon).", "levels of the glass in our DFT code, once with HSE06 and twice with dielectric-dependent PBE0, 6 runs (130 atoms): 222 to 370 s each on 16 vCPUs (AMD EPYC, Intel Xeon).", "melt and quench of the film with PET-MAD, 16 runs (157 atoms): 2,784 to 7,481 s each on 4 vCPUs (AMD EPYC).", "relaxation of the sheet on the film with PET-MAD and D3, 16 runs (193 atoms): 373 to 783 s each on 4 vCPUs (AMD EPYC, Intel Xeon).", "r²SCAN+rVV10 relaxation of the stack in our DFT code, 16 runs (193 atoms): 59 to 143 s each on 16 vCPUs (AMD EPYC, Intel Xeon)."]}